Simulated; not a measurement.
{"formula": "LaBr2F", "space_group": "R3m", "property": "Bader charges", "method": {"name": "r²SCAN+rVV10, with Bader's analysis of the density", "program": "our DFT code", "known_error": "In our tests on over 100 crystals, our DFT code's and VASP's mean charges of an element differed by 0.01 e in the median, and by about 0.3 e at most, in perchlorates, where our DFT code's match a calculation with all the electrons."}, "notes": ["A Bader charge is not an oxidation state: in a salt it's usually smaller, and in an alloy it also counts how the atoms share the space.", "Our own script averages the atoms' charges, and gives any maximum of the density on a bond between two like atoms of a non-metal or metalloid to those atoms.", "The remaining notes are on the crystal's structure and ground state.", "The gap of a halide in r²SCAN+rVV10 is typically 25 to 35% too narrow, by our tests."], "values": {"mean_charges_e": {"La": 2.16, "Br": -0.67, "F": -0.82}, "mean_basin_volumes_Å3": {"La": 19.3, "Br": 37.4, "F": 12.1}}, "structure": {"cell": {"a": 4.203, "c": 21.001}, "sites": [["La", "3a", 0, 0, 0], ["Br", "3a", 0, 0, 0.2398], ["Br", "3a", 0, 0, 0.4268], ["F", "3a", 0, 0, 0.6666]], "relaxed_in": "r²SCAN+rVV10", "starting_structure": "a calculated one from the Alexandria database"}, "ground_state": {"method": "r²SCAN+rVV10", "program": "our DFT code", "energy_above_hull_meV_per_atom": 3, "magnetic_order": "none"}, "notes_on_the_results": {"notes": ["The remaining notes are on the crystal's structure and ground state.", "The crystal's relaxation began in space group Cm with 4 atoms in the primitive cell, and ended within 0.03 Å of the higher symmetry of space group R3m."]}, "run_times": {"this_property": ["Our DFT code, r²SCAN+rVV10 single point with Bader charges (4 atoms, 375 k-points): 23 s on 4 vCPUs (Intel Xeon)."]}}